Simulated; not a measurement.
{"step": "Nb(CH3)* → Nb(CH2)* + H*", "face": "NbSi₂(10-12)", "about": "Part of a network of reactions for the thermal atomic layer deposition of NbSi2 on itself. The slab was cut from the crystal at rev-vdW-DF2's lattice (a = 4.810, c = 6.607 Å), and is 7.6 Å thick, with its lowest 52% of atoms held and Si outermost. In rev-vdW-DF2 it had the lowest surface energy, by only 1 to 3%, of 24 endings of 6 low-index faces that aren't polar, each in its smallest cell, at chemical potentials midway between those of the film's equilibria with its two neighbouring solids. In rev-vdW-DF2's tests of this slab with Cl, CO and an adatom, a finer k-mesh than the energies' moved an energy of adsorption by up to 0.006 eV (0.5%), a wider cell (where the site was the same) by 0.01 eV (1.0%), and more held layers by 0.03 eV (2.5%), where the percentages are of those energies' mean size.", "method": "Plane-wave PAW DFT in our DFT code. rev-vdW-DF2 made the structures and vibrations, from starts that learned potentials proposed, and r²SCAN+rVV10, optB88-vdW and RPBE are single points on those structures. optB88-vdW is close kin to rev-vdW-DF2, so their agreement shows little, and RPBE has no dispersion, so it binds large fragments too weakly. A star marks what is adsorbed. Each fragment is alone in its cell on a clean face, where a film that grows is crowded and rough. Energies are electronic, with no zero-point energy unless they say so. The slab is Nb27Si60, with its lowest 45 atoms held, in a cell of 1.53 nm² by 22.5 Å, with a dipole correction. Its k-mesh is 2×2 shifted for structures and 3×3 shifted for energies, which are extrapolated from a Gaussian smearing of 0.2 eV. Each energy had a search for lower electronic states. rev-vdW-DF2's also tested for a magnet, and the other methods have spin only where it found one. Wavenumbers are with the slab held still, so by the reduced mass the stretch of a bond to one of its atoms is too low, by up to about half where that atom is much the lighter. Reactants and products are each at their lowest found, and apart, from runs that aren't among those timed here. Atoms count as bonded within 1.22 times the sum of their covalent radii plus 0.1 Å, and hollows of different stacking aren't told apart.", "search": "The learned potential PET-MAD began 18 scans and 40 guesses with the bonds half made, and refined the lowest, which it also tried at 24 other places. Another learned potential climbed from 32 copies of the lowest tops. DFT tried 3 of the lowest paths, and a lower one may exist. Moves between sites and conformers are taken to be faster than the step. One calculator jumped between all these structures, which is the likely cause of any warning on its trajectory's energy.", "known_errors": ["Against 15 barriers of small molecules on Ru, Rh, Ir and NiAl, derived from measurements (three are those of functionals that match molecular beams, one of them RPBE), the mean absolute error was 0.41 eV (46% of the mean size) in rev-vdW-DF2, 0.50 (55%) in r²SCAN+rVV10, 0.35 (39%) in optB88-vdW and 0.16 (18%) in RPBE. On average rev-vdW-DF2 put the 7 from the gas 0.56 eV (77%) too low, the 5 splittings on the surface 0.29 eV (31%) too low and the 3 recombinations 0.28 eV (22%) too high. In rev-vdW-DF2, 29 differences between them of over 0.2 eV (0.87 on average) were 58% off, and 86% had the right sign. So rev-vdW-DF2 missed our pass mark (0.2 eV and 25%, with differences under 50% off and 85% right in sign). RPBE met it. Trends between faces are barely tested. No measured case had a halogen, a precursor or a large ligand, or was on Mo or a silicide.", "In all 26 whole reactions that were checked against tabulated enthalpies (of metal halides, carbonyls and RuO₄), all four methods put the way from the gaseous precursor to the film too far uphill, by a mean 1.6 to 1.9 eV a molecule (47% to 57% of the mean size). Their spread doesn't show this error, and how it's shared among the steps is unknown.", "A random 162 steps were searched again on PET-MAD alone, about three times as hard and from another seed. In rev-vdW-DF2 its top was over 0.1 eV lower (about 14% of a typical barrier) in 24, and that much higher in 11. Only 10 of the lower ones were converged saddles that lead to the products, and those were at most 0.5 eV lower.", "As a test of the program alone, VASP made r²SCAN+rVV10 single points on the same structures for 1099 steps of smaller fragments without spin. Its barriers differed from our DFT code's by a mean 0.004 eV (0.6% of their mean size), and by at most 0.03."], "outcome": "The top is a saddle that was converged on DFT's forces, with a negative curvature along its mode. DFT relaxations from its two sides gave the structures before and after it. Those could stop at 0.05 eV/Å, so either may be a shelf and no true minimum.", "top_above_the_reactants_eV": {"rev-vdW-DF2": 1.12, "r²SCAN+rVV10": 1.24, "optB88-vdW": 1.19, "RPBE": 1.37, "range": "0.25 eV, 20% of their mean size (0.12 eV without RPBE)"}, "reaction_energy_eV": {"rev-vdW-DF2": -0.01, "r²SCAN+rVV10": -0.14, "optB88-vdW": 0.03, "RPBE": 0.33, "range": "0.47 eV, 369% of their mean size (0.17 eV without RPBE)", "signs": "differ, but only by RPBE's"}, "rates": {"about": "By transition-state theory, at kT/h over the highest in free energy of the top and the two sides, with no tunnelling, diffusion or count of equivalent paths. Where two fragments meet, a constant is per site, and is to be multiplied by both coverages. The adsorbate's atoms vibrate harmonically on a rigid slab, with imaginary modes and those under 50 cm⁻¹ raised to that, which understates the entropy of what is loosely bound.", "°C": [200, 300, 400], "forward": {"rev-vdW-DF2_zero_point_change_to_the_top_eV": -0.1, "rev-vdW-DF2_prefactor_over_the_top_at_300_°C_per_s": "2.7e+11", "log10_rate_constant_per_s": {"rev-vdW-DF2": [0.7, 2.5, 3.8], "r²SCAN+rVV10": [-0.7, 1.4, 2.9], "optB88-vdW": [-0.2, 1.8, 3.3], "RPBE": [-2.1, 0.3, 1.9], "range": [2.8, 2.2, 1.9], "range_without_RPBE": [1.4, 1.1, 0.9]}}, "backward": {"rev-vdW-DF2_zero_point_change_to_the_top_eV": -0.04, "rev-vdW-DF2_prefactor_over_the_top_at_300_°C_per_s": "1.2e+13", "log10_rate_constant_per_s": {"rev-vdW-DF2": [1.4, 3.5, 5.0], "r²SCAN+rVV10": [-1.3, 1.3, 3.1], "optB88-vdW": [1.1, 3.2, 4.7], "RPBE": [2.3, 4.2, 5.6], "range": [3.6, 2.9, 2.5], "range_without_RPBE": [2.7, 2.2, 1.9]}}}, "in_rev-vdW-DF2": {"apart": {"Nb(CH3)*": "Nb to 2 Nb and 5 Si", "Nb(CH2)*": "Nb to 2 Nb and 4 Si; C to 1 Nb and 1 Si", "H*": "H to 1 Nb and 1 Si"}, "along_the_path": {"before": {"eV_against_the_top_on_the_structures_mesh": -0.79, "parting_C2–H4_Å": 1.12, "bonded": "Nb to 2 Nb and 5 Si; C to 1 Nb"}, "top": {"eV_against_the_top_on_the_structures_mesh": 0.0, "parting_C2–H4_Å": 1.8, "bonded": "Nb to 2 Nb and 5 Si; C to 1 Nb; H to 1 Nb and 1 Si"}, "after": {"eV_against_the_top_on_the_structures_mesh": -0.05, "parting_C2–H4_Å": 2.22, "bonded": "Nb to 2 Nb and 5 Si; C to 1 Nb; H to 1 Nb and 1 Si"}}, "at_the_top": {"bonds_to_the_slab_Å": {"Nb1–Si(s)": [2.53, 2.57, 2.7, 2.77, 2.9], "Nb1–Nb(s)": [2.85, 3.34], "C2–Nb(s)": [2.43], "H4–Si(s)": [1.8], "H4–Nb(s)": [1.95]}, "own_bonds_Å": {"Nb1–C2": 2.16, "C2–H3": 1.1, "C2–H5": 1.1}, "bader_charge_e": 0.02, "bader_charges_e": {"Nb1": 0.97, "C2": -0.66, "H3": 0.01, "H4": -0.31, "H5": 0.01}, "work_function_eV": {"clean": 4.98, "with_it": 4.56}, "d_band_centre_of_the_bonded_atoms_when_clean_eV": 0.64, "largest_move_of_a_slab_atom_Å": 0.33, "wavenumbers_cm-1": "723i 116 134 197 213 311 514 537 610 846 880 1324 1345 2930 2993", "structure_Å": "Nb1 0.00 0.00 0.91; C2 -1.90 -0.57 1.77; H3 -1.98 -1.52 2.32; H4 -3.40 -1.11 0.93; H5 -2.51 0.20 2.28; Si(s) 0.09 0.23 -1.61; Nb(s) 0.87 2.78 -0.73; Nb(s) -2.30 -0.70 -0.62; Si(s) 1.89 -1.34 -0.61; Si(s) 2.58 1.00 0.02; Si(s) -0.40 -2.50 -0.02; Si(s) -1.51 1.90 0.08; Si(s) -4.65 -1.94 -0.04"}}, "run_times": ["a search for a fragment's poses with the learned potential PET-MAD (92 atoms): 225 s on 16 vCPUs (AMD EPYC).", "a search for a step's saddles with the learned potential PET-MAD (92 atoms): 1,291 s on 16 vCPUs (Intel Xeon).", "rev-vdW-DF2 search for a saddle and its ends in our DFT code, with the learned potential PET-MAD choosing the steps, 2 runs (92 atoms): 276 to 645 s each on 16 vCPUs (AMD EPYC, Intel Xeon).", "rev-vdW-DF2 relaxation of a slab in our DFT code (87 atoms): 33 s on 16 vCPUs (AMD EPYC).", "rev-vdW-DF2 single point on a slab in our DFT code, with a search for lower electronic states, 3 runs (87 to 92 atoms): 16 to 332 s each on 16 vCPUs (AMD EPYC, Intel Xeon).", "r²SCAN+rVV10 single point on a slab in our DFT code, with a search for lower electronic states, 2 runs (87 to 92 atoms): 117 to 126 s each on 16 vCPUs (AMD EPYC).", "optB88-vdW single point on a slab in our DFT code, with a search for lower electronic states, 2 runs (87 to 92 atoms): 36 to 66 s each on 16 vCPUs (AMD EPYC, Intel Xeon).", "RPBE single point on a slab in our DFT code, with a search for lower electronic states, 2 runs (87 to 92 atoms): 31 to 33 s each on 16 vCPUs (AMD EPYC).", "searches for saddles and their ends with a learned potential, and not DFT (92 atoms): 32 s on one shared H100.", "rev-vdW-DF2 force constants of an adsorbate by finite differences in our DFT code (92 atoms): 361 s on 16 vCPUs (AMD EPYC)."]}